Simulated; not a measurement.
{"formula": "CaI2", "space_group": "P-3m1", "property": "relaxed structure and ground state", "method": {"name": "vdW-DF3-opt2", "program": "VASP 6.6.1", "in_general": "The crystal is relaxed with density functional theory in VASP, a plane-wave PAW code, using vdW-DF3-opt2, a nonlocal van der Waals functional, with spin. DFT starts from a learned potential's guess (PET-MAD or PET-OMat) where that lies near the starting structure, and from the starting structure too where the guess goes far. A few collinear magnetic orders are tried wherever a moment survives, and the relaxation keeps the starting symmetry unless such an order lowers it. All this is at 0 K, for perfectly ordered crystals, without zero-point energy, spin–orbit coupling or a Hubbard U. VASP gives the energies, forces and stresses, and our own optimiser moves the atoms and the cell, with the stress corrected for the finite cutoff.", "caveats": ["Spin–orbit coupling, which is left out, may narrow this gap. In our tests on 207 iodides, pooled over methods from PBE and r²SCAN to hybrids and G₀W₀, it took 0.2 eV off the gap in the median, and up to 0.5."]}, "values": {"volume_Å3_per_atom": 39.27, "density_g_per_cm3": 4.14, "formation_energy_eV_per_atom": -1.664, "band_gap_eV": 3.31, "least_direct_gap_eV": 4.05, "magnetic_order": "none"}, "structure": {"cell": {"a": 4.438, "c": 6.906}, "sites": [["Ca", "1a", 0, 0, 0], ["I", "2d", "1/3", "2/3", 0.2573]], "relaxed_in": "vdW-DF3-opt2", "starting_structure": "a calculated one from the Materials Project", "before_relaxation": {"space_group": "P-3m1", "cell": {"a": 4.529, "c": 7.21}, "sites": [["Ca", "1a", 0, 0, 0], ["I", "2d", "1/3", "2/3", 0.2443]]}}, "measured": ["Measured at an unlisted temperature: a = 4.480 Å and c = 6.960 Å (Wyckoff, Crystal Structures, volume 1, 1963; COD 9009097). The relaxed volume is 2.6% smaller. Only the cell is compared, since that entry's coordinates are uncertain."], "notes_on_the_results": {"notes": ["Relaxed CaI₂: space group P-3m1, 3 atoms in the primitive cell, 39.27 Å³ per atom, 4.14 g/cm³", "Neighbours: Ca has 6 I at 3.12 Å [CaI₆ octahedron]. I has 3 Ca at 3.12 Å.", "The strongest bonds, judged by their lengths, form layers, and the shortest contact between those is I–I at 4.22 Å.", "Formation energy: −1.664 eV per atom, from fcc Ca (space group Fm-3m) and solid I₂ (space group Cmce).", "Magnetism: no moments survive from a start with parallel spins.", "Band gap (vdW-DF3-opt2): 3.31 eV, indirect, from Γ to M. The least direct gap is 4.05 eV, at Γ. Spin–orbit coupling, which is left out, may narrow this gap. In our tests on 207 iodides, pooled over methods from PBE and r²SCAN to hybrids and G₀W₀, it took 0.2 eV off the gap in the median, and up to 0.5."]}, "run_times": {"this_calculation": ["VASP, vdW-DF3-opt2 single point (3 atoms, 48 k-points, spin-polarised, light settings): 17 s on 16 vCPUs (Intel Xeon).", "The learned potential PET-OMat, finite-difference Hessian to precondition DFT's relaxation, 2 runs (3 atoms): 10 to 11 s each on 4 vCPUs (AMD EPYC).", "VASP, vdW-DF3-opt2 relaxation, 2 runs (3 atoms): 46 s (240 k-points, 3 steps) and 68 s (48 k-points, 5 steps) on 16 vCPUs.", "VASP, vdW-DF3-opt2 single point with band energies (3 atoms, 100 k-points, bands at 89 k-points): 29 s on 16 vCPUs (AMD EPYC).", "Together these used 44 vCPU-minutes."]}}